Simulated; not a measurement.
{"formula": "C6H13NO4", "space_group": "P2/c", "property": "orbital make-up of the electronic states", "method": {"name": "r²SCAN+rVV10, with Löwdin's projections of the states", "program": "our DFT code", "known_error": "In our tests on 61 crystals, our DFT code and VASP agreed within 0.05 eV on a centre and 1 point on a share nine times in ten, but another choice of orbitals often changes a share by 10 to 60% of itself, and typically moves a centre by 0.1 eV, or by 0.3 for an early metal's d and 0.7 for a metal's p."}, "notes": ["Our DFT code projects the states on free atoms' orbitals, made orthogonal by Löwdin's method, and our own script averages over energy, so counts and shares are approximate.", "A shell's centre is the mean energy of the middle 80% of its filled states, over all its element's atoms, and its marks are the means around their 10% and 90% points. Its count includes its share of the bonds, so a formally empty shell has one too.", "Energies are from the valence-band top, and states are counted down to −12 eV. A shell may have gaps between its marks, so its centre is a mean and needn't be a level. Weight in a distant band can pull a mark far out, and the centre too.", "The shares of the highest filled and the lowest empty state are means over any states that are degenerate with them. Those within 0.3 eV can differ, since a flatter band nearby can outweigh that state.", "The rest of the states lies in shells that aren't named, such as most elements' outer s, or in no orbital, as between the atoms.", "The remaining notes are on the crystal's structure and ground state.", "The gap in r²SCAN+rVV10 is typically 20 to 30% too narrow, by our tests."], "caution": "Some of these results are doubtful; see the notes after them.", "values": {"filled_shells": {"C 2p": {"electrons_per_atom": 2.7, "centre_eV": -4.76, "lower_mark_eV": -8.6, "upper_mark_eV": -2.7}, "H 1s": {"electrons_per_atom": 0.6, "centre_eV": -5.14, "lower_mark_eV": -10.2, "upper_mark_eV": -2.7}, "O 2p": {"electrons_per_atom": 4.7, "centre_eV": -3.43, "lower_mark_eV": -7.5, "upper_mark_eV": -0.6}, "N 2p": {"electrons_per_atom": 3.7, "centre_eV": -6.86, "lower_mark_eV": -10.4, "upper_mark_eV": -3.0}}, "shares_within_0.3_eV_of_the_valence_band_top_percent": {"O 2p": 84, "C 2p": 7, "N 2p": 2, "H 1s": 1, "the rest": 5}, "shares_within_0.3_eV_of_the_conduction_band_bottom_percent": {"O 2p": 47, "C 2p": 46, "H 1s": 2, "the rest": 6}, "shares_of_the_highest_filled_state_percent": {"O 2p": 82, "C 2p": 9, "N 2p": 2, "the rest": 7}, "shares_of_the_lowest_empty_state_percent": {"C 2p": 44, "O 2p": 43, "H 1s": 4, "the rest": 8}}, "structure": {"cell": {"a": 6.652, "b": 5.51, "c": 13.325, "beta": 117.97}, "sites": [["C", "4g", 0.0437, 0.3735, 0.0265], ["C", "4g", 0.3398, 0.2517, 0.8842], ["C", "4g", 0.3972, 0.0995, 0.8069], ["H", "2a", 0, 0, 0], ["H", "4g", 0.2211, 0.398, 0.838], ["H", "4g", 0.2605, 0.137, 0.9225], ["H", "4g", 0.2481, 0.0124, 0.7393], ["H", "4g", 0.3765, 0.3635, 0.6908], ["H", "4g", 0.4934, 0.3311, 0.9524], ["H", "4g", 0.4791, -0.0414, 0.6463], ["O", "4g", 0.0813, 0.1977, 0.5336], ["O", "4g", 0.2187, 0.3565, 0.1178], ["N", "2f", 0.5, 0.7494, 0.25]], "relaxed_in": "r²SCAN+rVV10", "starting_structure": "a measured one from the Crystallography Open Database"}, "ground_state": {"method": "r²SCAN+rVV10", "program": "our DFT code", "energy_above_hull_meV_per_atom": 110, "magnetic_order": "none"}, "notes_on_the_results": {"notes": ["What a shell has below the lowest energy that is counted, as in the 2s bands of N, O and F, is left out, so its count can be short. That limit may run through a band here, so the marks and centres of H 1s and N 2p may depend on it.", "The remaining notes are on the crystal's structure and ground state.", "Its volume ends 8% smaller than in the measured structure from which it began. The calculation leaves out thermal and zero-point expansion.", "Learned potentials relaxed some other structures of this formula and put them higher, and DFT didn't calculate them, so one may still be lower."]}, "run_times": {"this_property": ["Our DFT code, r²SCAN+rVV10 single point with density of states (48 atoms, 60 k-points, 450-point k-mesh for the density of states): 44 s on 16 vCPUs (AMD EPYC)."]}}